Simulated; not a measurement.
{"formula": "YRh5", "space_group": "P6/mmm", "property": "relaxed structure and formation energy", "method": {"name": "r²SCAN", "program": "dft", "known_error": "On alloys and other crystals with few anions or none in our tests, it missed measured formation enthalpies by 0.05 eV per atom and volumes by 1.5% on average. Its competing phases and elements may have used one too. Put on one zero, their energies agreed within 0.13 meV per atom in nine of ten, but about one magnetic run in fifty ended in another state."}, "notes": ["A learned potential took the relaxation's first steps, and DFT finished it. No distortion of lower symmetry was looked for, except any that an order of spins or orbitals brings, so the crystal may be unstable against one.", "The hull is built from a list of measured and predicted phases of these elements, in the same method. Most of those were relaxed by a learned potential and then loosely by DFT, which in a few left the potential's cell as it was.", "In our tests the cohesive energies of 22 transition metals missed by 0.4 eV per atom on average, and a compound carries its elements' errors in proportion.", "The states at the Fermi level are averaged over about 0.1 eV.", "A label such as Rh1 counts that element's sites, in the structure's order.", "The formation energy is relative to hcp Y (ferromagnetic in r²SCAN, unlike the real metal; the moments lower it by about 40 meV per atom) and fcc Rh.", "Our list of phases has no other structure of this formula, so none was compared."], "values": {"formation_energy_eV_per_atom": -0.319, "energy_above_hull_meV_per_atom": 79, "cohesive_energy_eV_per_atom": 5.54, "band_gap_eV": 0.0, "states_at_fermi_level_per_eV_per_atom": 1.16, "unenhanced_sommerfeld_coefficient_mJ_per_K2_per_mol_of_atoms": 2.74, "density_g_per_cm3": 10.04, "volume_Å3_per_atom": 16.63, "magnetic_order": "none", "dimensions_of_bonding": 3, "is_polar": false, "nearest_neighbours_Å": {"Rh–Rh": 2.59, "Y–Rh": 2.99}, "neighbours": {"Y": "18 Rh (6 at 2.99 and 12 at 3.36 Å)", "Rh1": "9 Rh (6 at 2.62 and 3 at 2.99 Å) and 3 Y at 2.99 Å", "Rh2": "8 Rh (4 at 2.59 and 4 at 2.62 Å) and 4 Y at 3.36 Å [distorted icosahedron]"}, "lowest_mixture_of_other_formulas": [{"formula": "YRh3", "space_group": "P6_3/mmc", "share_of_atoms": 0.667, "formation_energy_eV_per_atom": -0.598, "structure_is_from": "the Materials Project"}, {"formula": "Rh", "share_of_atoms": 0.333}], "energy_above_that_mixture_meV_per_atom": 79}, "measured": ["Measured at an unlisted temperature: a = 5.141 Å and c = 4.294 Å (Zeitschrift für Metallkunde 64, 197, 1973; COD 1523668). The relaxed volume is 1.5% larger.", "Measured: band gap 0 eV (a metal, no gap).", "Measured: volume 16.38 Å³/atom (diffraction)."], "structure": {"cell": {"a": 5.182, "c": 4.29}, "sites": [["Y", "1a", 0, 0, 0], ["Rh", "2c", "1/3", "2/3", 0], ["Rh", "3g", 0.5, 0, 0.5]], "relaxed_in": "r²SCAN", "before_relaxation": {"source": "a measured one from the Crystallography Open Database", "space_group": "P6/mmm", "cell": {"a": 5.141, "c": 4.294}, "sites": [["Y", "1a", 0, 0, 0], ["Rh", "2c", "1/3", "2/3", 0], ["Rh", "3g", 0.5, 0, 0.5]]}}, "notes_on_the_results": {"notes": ["The relaxed crystal is itself among the listed phases, one from the Materials Project, and the Materials Project or the COD lists a sample in its space group.", "No lower state came from starting with parallel or opposed spins."]}, "run_times": {"relaxation_and_ground_state": ["r²SCAN single point, 17 runs: from 6 s (6 atoms, 392 k-points, light settings) to 26 s (6 atoms, 392 k-points, spin-polarised, light settings) on 4 vCPUs, summing to 3.2 min.", "r²SCAN relaxation (6 atoms, 441 k-points, 5 steps): 8 s on 4 vCPUs (AMD EPYC).", "r²SCAN relaxation (6 atoms, 1,200 k-points, 4 steps): 8 s on 16 vCPUs (AMD EPYC).", "r²SCAN single point with band energies (6 atoms, 576 k-points, bands at 192 k-points): 8 s on 4 vCPUs (Intel Xeon).", "Together these used 16 vCPU-minutes."]}}